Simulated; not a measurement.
{"formula": "Gd2Ti4O11", "space_group": "C2/c", "property": "shifts of the vibrations at Γ with pressure", "method": {"name": "harmonic modes at Γ, from force constants by displacements in r²SCAN, in cells with 2% less and more volume, with the shape and atoms relaxed, in the same magnetic order", "program": "The DFT code, with our own scripts for the modes and their slopes", "known_error": "We haven't tested a magnet's slopes against measurement, but in 14 insulators without moments, half of 62 measured slopes, all under 10 cm⁻¹ per GPa, were met within 0.4."}, "notes": ["A Grüneisen parameter is −d ln ν/d ln V, and a slope is that times the frequency over the bulk modulus, both at zero pressure and 0 K.", "In our tests, two codes' Grüneisen parameters differed by up to 0.15 for lines above 170 cm⁻¹, and mostly by up to 0.4 for those from 90 to 150, and none under 90 was compared. For a line near 90 cm⁻¹ that pressure softens fast, they were −5.9 and −4.4.", "Polar modes are taken at their transverse frequencies.", "The cell's angles change too, so the axes' changes needn't add up to the volume's.", "The remaining notes are on the crystal's structure and ground state.", "In a wide-gap oxide of Ti, V, Nb, Ta, Mo or W, the gap in r²SCAN is typically 0 to 15% below the measured edge of absorption, by our tests.", "r²SCAN can choose the wrong magnetic order, or give one to a crystal that really has none."], "caution": "The crystal's structure or ground state is in some doubt; see the notes after the results.", "structure": {"cell": {"a": 13.386, "b": 5.061, "c": 12.589, "beta": 108.85}, "sites": [["Gd", "8f", 0.1976, 0.0071, 0.0939], ["Ti", "8f", 0.0306, 0.4474, 0.9027], ["Ti", "8f", 0.1123, 0.0592, 0.3096], ["O", "4e", 0, 0.3472, 0.25], ["O", "8f", 0.0462, 0.1395, 0.6671], ["O", "8f", 0.0688, 0.347, 0.0564], ["O", "8f", 0.1401, 0.2748, 0.4416], ["O", "8f", 0.1607, 0.2325, 0.9025], ["O", "8f", 0.2212, 0.1764, 0.2757]], "relaxed_in": "r²SCAN", "starting_structure": "a guess, made by putting other elements into another crystal's structure, and relaxing or resizing it with learned potentials"}, "values": {"highest_mode_slope_cm-1_per_GPa": 3.4, "highest_mode_gruneisen_parameter": 0.6, "least_gruneisen_parameter_of_modes_from_50_cm-1": -0.16, "modes": [{"frequency_cm-1": 76, "symmetry": "Bu", "allowed_in": "infrared", "gruneisen_parameter": 1.1, "slope_cm-1_per_GPa": 0.5, "kinetic_energy_and_motion": "Gd 69%, Ti 16%"}, {"frequency_cm-1": 80, "symmetry": "Au", "allowed_in": "infrared", "gruneisen_parameter": 2.8, "slope_cm-1_per_GPa": 1.5, "kinetic_energy_and_motion": "Gd 85%"}, {"frequency_cm-1": 85, "symmetry": "Ag", "allowed_in": "Raman", "gruneisen_parameter": 7.1, "slope_cm-1_per_GPa": 4.1, "kinetic_energy_and_motion": "Gd 67%, Ti 18%"}, {"frequency_cm-1": 87, "symmetry": "Bg", "allowed_in": "Raman", "gruneisen_parameter": 2.4, "slope_cm-1_per_GPa": 1.4, "kinetic_energy_and_motion": "Gd 75%, Ti 16%"}, {"frequency_cm-1": 99, "symmetry": "Ag", "allowed_in": "Raman", "gruneisen_parameter": 2.9, "slope_cm-1_per_GPa": 1.9, "kinetic_energy_and_motion": "Gd 72%, Ti 18%"}, {"frequency_cm-1": 100, "symmetry": "Bg", "allowed_in": "Raman", "gruneisen_parameter": 3.1, "slope_cm-1_per_GPa": 2.1, "kinetic_energy_and_motion": "Gd 88%"}, {"frequency_cm-1": 115, "symmetry": "Ag", "allowed_in": "Raman", "gruneisen_parameter": 1.4, "slope_cm-1_per_GPa": 1.1, "kinetic_energy_and_motion": "Gd 84%"}, {"frequency_cm-1": 125, "symmetry": "Bg", "allowed_in": "Raman", "gruneisen_parameter": 2.0, "slope_cm-1_per_GPa": 1.7, "kinetic_energy_and_motion": "Gd 94%"}, {"frequency_cm-1": 126, "symmetry": "Au", "allowed_in": "infrared", "gruneisen_parameter": 1.7, "slope_cm-1_per_GPa": 1.5, "kinetic_energy_and_motion": "Gd 46%, Ti 30%, O 23%"}, {"frequency_cm-1": 129, "symmetry": "Bu", "allowed_in": "infrared", "gruneisen_parameter": 3.8, "slope_cm-1_per_GPa": 3.4, "kinetic_energy_and_motion": "Gd 44%, Ti 33%, O 23%"}, {"frequency_cm-1": 130, "symmetry": "Bu", "allowed_in": "infrared", "gruneisen_parameter": 5.4, "slope_cm-1_per_GPa": 4.8, "kinetic_energy_and_motion": "Gd 45%, O 41%"}, {"frequency_cm-1": 133, "symmetry": "Ag", "allowed_in": "Raman", "gruneisen_parameter": 2.4, "slope_cm-1_per_GPa": 2.1, "kinetic_energy_and_motion": "Ti 52%, Gd 32%, O 17%"}, {"frequency_cm-1": 143, "symmetry": "Au", "allowed_in": "infrared", "gruneisen_parameter": 1.8, "slope_cm-1_per_GPa": 1.7, "kinetic_energy_and_motion": "Gd 59%, Ti 26%"}, {"frequency_cm-1": 145, "symmetry": "Bg", "allowed_in": "Raman", "gruneisen_parameter": 3.0, "slope_cm-1_per_GPa": 2.9, "kinetic_energy_and_motion": "Ti 69%, O 29%"}, {"frequency_cm-1": 151, "symmetry": "Au", "allowed_in": "infrared", "gruneisen_parameter": 3.5, "slope_cm-1_per_GPa": 3.6, "kinetic_energy_and_motion": "O 40%, Gd 39%, Ti 21%"}, {"frequency_cm-1": 163, "symmetry": "Bg", "allowed_in": "Raman", "gruneisen_parameter": 4.1, "slope_cm-1_per_GPa": 4.5, "kinetic_energy_and_motion": "O 54%, Ti 29%, Gd 17%"}, {"frequency_cm-1": 166, "symmetry": "Bu", "allowed_in": "infrared", "gruneisen_parameter": 4.3, "slope_cm-1_per_GPa": 4.8, "kinetic_energy_and_motion": "O 66%, Ti 29%"}, {"frequency_cm-1": 174, "symmetry": "Ag", "allowed_in": "Raman", "gruneisen_parameter": 1.69, "slope_cm-1_per_GPa": 2.0, "kinetic_energy_and_motion": "Ti 68%, O 19%"}, {"frequency_cm-1": 181, "symmetry": "Ag", "allowed_in": "Raman", "gruneisen_parameter": -0.16, "slope_cm-1_per_GPa": -0.2, "kinetic_energy_and_motion": "O 90%"}, {"frequency_cm-1": 184, "symmetry": "Bg", "allowed_in": "Raman", "gruneisen_parameter": 1.5, "slope_cm-1_per_GPa": 1.9, "kinetic_energy_and_motion": "O 62%, Ti 35%"}, {"frequency_cm-1": 187, "symmetry": "Au", "allowed_in": "infrared", "gruneisen_parameter": 0.86, "slope_cm-1_per_GPa": 1.1, "kinetic_energy_and_motion": "O 53%, Ti 45%"}, {"frequency_cm-1": 187, "symmetry": "Bg", "allowed_in": "Raman", "gruneisen_parameter": 1.3, "slope_cm-1_per_GPa": 1.6, "kinetic_energy_and_motion": "O 52%, Ti 44%"}, {"frequency_cm-1": 188, "symmetry": "Bu", "allowed_in": "infrared", "gruneisen_parameter": 1.27, "slope_cm-1_per_GPa": 1.6, "kinetic_energy_and_motion": "O 48%, Ti 40%"}, {"frequency_cm-1": 199, "symmetry": "Au", "allowed_in": "infrared", "gruneisen_parameter": 1.17, "slope_cm-1_per_GPa": 1.6, "kinetic_energy_and_motion": "O 76%, Ti 22%"}, {"frequency_cm-1": 202, "symmetry": "Ag", "allowed_in": "Raman", "gruneisen_parameter": -0.1, "slope_cm-1_per_GPa": -0.1, "kinetic_energy_and_motion": "O 83%"}, {"frequency_cm-1": 214, "symmetry": "Bu", "allowed_in": "infrared", "gruneisen_parameter": 0.5, "slope_cm-1_per_GPa": 0.7, "kinetic_energy_and_motion": "Ti 57%, O 41%"}, {"frequency_cm-1": 214, "symmetry": "Au", "allowed_in": "infrared", "gruneisen_parameter": 2.24, "slope_cm-1_per_GPa": 3.2, "kinetic_energy_and_motion": "O 60%, Ti 34%"}, {"frequency_cm-1": 219, "symmetry": "Bg", "allowed_in": "Raman", "gruneisen_parameter": 0.59, "slope_cm-1_per_GPa": 0.9, "kinetic_energy_and_motion": "O 62%, Ti 37%"}, {"frequency_cm-1": 224, "symmetry": "Ag", "allowed_in": "Raman", "gruneisen_parameter": 1.76, "slope_cm-1_per_GPa": 2.7, "kinetic_energy_and_motion": "Ti 45%, O 37%, Gd 19%"}, {"frequency_cm-1": 236, "symmetry": "Bu", "allowed_in": "infrared", "gruneisen_parameter": 1.98, "slope_cm-1_per_GPa": 3.2, "kinetic_energy_and_motion": "Ti 48%, O 38%"}, {"frequency_cm-1": 238, "symmetry": "Au", "allowed_in": "infrared", "gruneisen_parameter": 1.22, "slope_cm-1_per_GPa": 2.0, "kinetic_energy_and_motion": "O 52%, Ti 46%"}, {"frequency_cm-1": 241, "symmetry": "Bg", "allowed_in": "Raman", "gruneisen_parameter": 2.07, "slope_cm-1_per_GPa": 3.4, "kinetic_energy_and_motion": "O 58%, Ti 39%"}, {"frequency_cm-1": 247, "symmetry": "Ag", "allowed_in": "Raman", "gruneisen_parameter": 2.2, "slope_cm-1_per_GPa": 3.7, "kinetic_energy_and_motion": "O 78%, Ti 21%"}, {"frequency_cm-1": 250, "symmetry": "Au", "allowed_in": "infrared", "gruneisen_parameter": 1.83, "slope_cm-1_per_GPa": 3.1, "kinetic_energy_and_motion": "O 74%, Ti 25%"}, {"frequency_cm-1": 259, "symmetry": "Bu", "allowed_in": "infrared", "gruneisen_parameter": 2.13, "slope_cm-1_per_GPa": 3.7, "kinetic_energy_and_motion": "O 64%, Ti 28%"}, {"frequency_cm-1": 278, "symmetry": "Bg", "allowed_in": "Raman", "gruneisen_parameter": 0.93, "slope_cm-1_per_GPa": 1.8, "kinetic_energy_and_motion": "O 61%, Ti 34%"}, {"frequency_cm-1": 281, "symmetry": "Ag", "allowed_in": "Raman", "gruneisen_parameter": 0.95, "slope_cm-1_per_GPa": 1.8, "kinetic_energy_and_motion": "O 90%"}, {"frequency_cm-1": 294, "symmetry": "Bu", "allowed_in": "infrared", "gruneisen_parameter": 1.3, "slope_cm-1_per_GPa": 2.6, "kinetic_energy_and_motion": "O 61%, Ti 36%"}, {"frequency_cm-1": 302, "symmetry": "Bu", "allowed_in": "infrared", "gruneisen_parameter": 1.05, "slope_cm-1_per_GPa": 2.1, "kinetic_energy_and_motion": "O 87%"}, {"frequency_cm-1": 303, "symmetry": "Au", "allowed_in": "infrared", "gruneisen_parameter": 1.16, "slope_cm-1_per_GPa": 2.4, "kinetic_energy_and_motion": "O 61%, Ti 35%"}, {"frequency_cm-1": 308, "symmetry": "Bg", "allowed_in": "Raman", "gruneisen_parameter": 0.79, "slope_cm-1_per_GPa": 1.6, "kinetic_energy_and_motion": "O 64%, Ti 34%"}, {"frequency_cm-1": 310, "symmetry": "Ag", "allowed_in": "Raman", "gruneisen_parameter": 2.4, "slope_cm-1_per_GPa": 5.0, "kinetic_energy_and_motion": "O 67%, Ti 31%; stretches Ti–O"}, {"frequency_cm-1": 318, "symmetry": "Bg", "allowed_in": "Raman", "gruneisen_parameter": 0.85, "slope_cm-1_per_GPa": 1.8, "kinetic_energy_and_motion": "O 79%, Ti 19%"}, {"frequency_cm-1": 328, "symmetry": "Au", "allowed_in": "infrared", "gruneisen_parameter": 1.71, "slope_cm-1_per_GPa": 3.8, "kinetic_energy_and_motion": "O 61%, Ti 38%"}, {"frequency_cm-1": 332, "symmetry": "Bu", "allowed_in": "infrared", "gruneisen_parameter": 1.71, "slope_cm-1_per_GPa": 3.8, "kinetic_energy_and_motion": "O 89%"}, {"frequency_cm-1": 335, "symmetry": "Au", "allowed_in": "infrared", "gruneisen_parameter": 1.32, "slope_cm-1_per_GPa": 3.0, "kinetic_energy_and_motion": "O 83%"}, {"frequency_cm-1": 336, "symmetry": "Bu", "allowed_in": "infrared", "gruneisen_parameter": 0.68, "slope_cm-1_per_GPa": 1.5, "kinetic_energy_and_motion": "O 79%, Ti 20%"}, {"frequency_cm-1": 342, "symmetry": "Ag", "allowed_in": "Raman", "gruneisen_parameter": 1.04, "slope_cm-1_per_GPa": 2.4, "kinetic_energy_and_motion": "O 73%, Ti 25%"}, {"frequency_cm-1": 345, "symmetry": "Bg", "allowed_in": "Raman", "gruneisen_parameter": 1.61, "slope_cm-1_per_GPa": 3.8, "kinetic_energy_and_motion": "O 81%, Ti 18%"}, {"frequency_cm-1": 352, "symmetry": "Bu", "allowed_in": "infrared", "gruneisen_parameter": 1.08, "slope_cm-1_per_GPa": 2.6, "kinetic_energy_and_motion": "O 84%, Ti 16%"}, {"frequency_cm-1": 362, "symmetry": "Bg", "allowed_in": "Raman", "gruneisen_parameter": 0.58, "slope_cm-1_per_GPa": 1.4, "kinetic_energy_and_motion": "O 82%, Ti 17%"}, {"frequency_cm-1": 369, "symmetry": "Ag", "allowed_in": "Raman", "gruneisen_parameter": 0.92, "slope_cm-1_per_GPa": 2.3, "kinetic_energy_and_motion": "O 58%, Ti 41%"}, {"frequency_cm-1": 370, "symmetry": "Au", "allowed_in": "infrared", "gruneisen_parameter": 1.13, "slope_cm-1_per_GPa": 2.8, "kinetic_energy_and_motion": "O 78%, Ti 22%"}, {"frequency_cm-1": 380, "symmetry": "Bu", "allowed_in": "infrared", "gruneisen_parameter": 0.87, "slope_cm-1_per_GPa": 2.2, "kinetic_energy_and_motion": "O 59%, Ti 41%"}, {"frequency_cm-1": 382, "symmetry": "Bg", "allowed_in": "Raman", "gruneisen_parameter": 1.32, "slope_cm-1_per_GPa": 3.4, "kinetic_energy_and_motion": "O 58%, Ti 42%"}, {"frequency_cm-1": 386, "symmetry": "Ag", "allowed_in": "Raman", "gruneisen_parameter": 1.05, "slope_cm-1_per_GPa": 2.7, "kinetic_energy_and_motion": "O 67%, Ti 32%"}, {"frequency_cm-1": 392, "symmetry": "Au", "allowed_in": "infrared", "gruneisen_parameter": 0.95, "slope_cm-1_per_GPa": 2.5, "kinetic_energy_and_motion": "O 70%, Ti 30%"}, {"frequency_cm-1": 409, "symmetry": "Bu", "allowed_in": "infrared", "gruneisen_parameter": 1.14, "slope_cm-1_per_GPa": 3.1, "kinetic_energy_and_motion": "O 83%, Ti 16%; stretches Ti–O"}, {"frequency_cm-1": 411, "symmetry": "Ag", "allowed_in": "Raman", "gruneisen_parameter": 1.23, "slope_cm-1_per_GPa": 3.4, "kinetic_energy_and_motion": "O 55%, Ti 44%; stretches Ti–O"}, {"frequency_cm-1": 422, "symmetry": "Bg", "allowed_in": "Raman", "gruneisen_parameter": 1.1, "slope_cm-1_per_GPa": 3.1, "kinetic_energy_and_motion": "O 65%, Ti 34%"}, {"frequency_cm-1": 427, "symmetry": "Au", "allowed_in": "infrared", "gruneisen_parameter": 1.15, "slope_cm-1_per_GPa": 3.3, "kinetic_energy_and_motion": "O 94%; stretches Ti–O"}, {"frequency_cm-1": 446, "symmetry": "Bg", "allowed_in": "Raman", "gruneisen_parameter": 1.22, "slope_cm-1_per_GPa": 3.7, "kinetic_energy_and_motion": "O 91%"}, {"frequency_cm-1": 447, "symmetry": "Au", "allowed_in": "infrared", "gruneisen_parameter": 0.71, "slope_cm-1_per_GPa": 2.1, "kinetic_energy_and_motion": "O 85%; stretches Ti–O"}, {"frequency_cm-1": 449, "symmetry": "Ag", "allowed_in": "Raman", "gruneisen_parameter": 0.8, "slope_cm-1_per_GPa": 2.4, "kinetic_energy_and_motion": "O 85%; stretches Ti–O"}, {"frequency_cm-1": 450, "symmetry": "Bu", "allowed_in": "infrared", "gruneisen_parameter": 0.96, "slope_cm-1_per_GPa": 2.9, "kinetic_energy_and_motion": "O 63%, Ti 37%; stretches Ti–O"}, {"frequency_cm-1": 453, "symmetry": "Ag", "allowed_in": "Raman", "gruneisen_parameter": 1.08, "slope_cm-1_per_GPa": 3.3, "kinetic_energy_and_motion": "O 90%; stretches Ti–O"}, {"frequency_cm-1": 466, "symmetry": "Bu", "allowed_in": "infrared", "gruneisen_parameter": 1.47, "slope_cm-1_per_GPa": 4.6, "kinetic_energy_and_motion": "O 91%"}, {"frequency_cm-1": 466, "symmetry": "Au", "allowed_in": "infrared", "gruneisen_parameter": 0.74, "slope_cm-1_per_GPa": 2.3, "kinetic_energy_and_motion": "O 57%, Ti 41%"}, {"frequency_cm-1": 468, "symmetry": "Bg", "allowed_in": "Raman", "gruneisen_parameter": 0.78, "slope_cm-1_per_GPa": 2.5, "kinetic_energy_and_motion": "O 89%"}, {"frequency_cm-1": 472, "symmetry": "Ag", "allowed_in": "Raman", "gruneisen_parameter": 0.7, "slope_cm-1_per_GPa": 2.2, "kinetic_energy_and_motion": "O 70%, Ti 29%"}, {"frequency_cm-1": 484, "symmetry": "Bg", "allowed_in": "Raman", "gruneisen_parameter": 1.0, "slope_cm-1_per_GPa": 3.3, "kinetic_energy_and_motion": "O 96%; stretches Ti–O"}, {"frequency_cm-1": 485, "symmetry": "Ag", "allowed_in": "Raman", "gruneisen_parameter": 0.85, "slope_cm-1_per_GPa": 2.8, "kinetic_energy_and_motion": "O 75%, Ti 24%; stretches Ti–O"}, {"frequency_cm-1": 504, "symmetry": "Au", "allowed_in": "infrared", "gruneisen_parameter": 0.99, "slope_cm-1_per_GPa": 3.4, "kinetic_energy_and_motion": "O 89%; stretches Ti–O"}, {"frequency_cm-1": 505, "symmetry": "Ag", "allowed_in": "Raman", "gruneisen_parameter": 0.82, "slope_cm-1_per_GPa": 2.8, "kinetic_energy_and_motion": "O 93%; stretches Ti–O"}, {"frequency_cm-1": 507, "symmetry": "Au", "allowed_in": "infrared", "gruneisen_parameter": 1.14, "slope_cm-1_per_GPa": 3.9, "kinetic_energy_and_motion": "O 87%; stretches Ti–O"}, {"frequency_cm-1": 512, "symmetry": "Bu", "allowed_in": "infrared", "gruneisen_parameter": 1.29, "slope_cm-1_per_GPa": 4.5, "kinetic_energy_and_motion": "O 91%; stretches Ti–O"}, {"frequency_cm-1": 521, "symmetry": "Bg", "allowed_in": "Raman", "gruneisen_parameter": 1.11, "slope_cm-1_per_GPa": 3.9, "kinetic_energy_and_motion": "O 87%; stretches Ti–O"}, {"frequency_cm-1": 524, "symmetry": "Bu", "allowed_in": "infrared", "gruneisen_parameter": 1.04, "slope_cm-1_per_GPa": 3.7, "kinetic_energy_and_motion": "O 91%; stretches Ti–O"}, {"frequency_cm-1": 568, "symmetry": "Bu", "allowed_in": "infrared", "gruneisen_parameter": 0.78, "slope_cm-1_per_GPa": 3.0, "kinetic_energy_and_motion": "O 78%, Ti 22%; stretches Ti–O"}, {"frequency_cm-1": 579, "symmetry": "Ag", "allowed_in": "Raman", "gruneisen_parameter": 1.08, "slope_cm-1_per_GPa": 4.2, "kinetic_energy_and_motion": "O 83%, Ti 17%; stretches Ti–O"}, {"frequency_cm-1": 581, "symmetry": "Bg", "allowed_in": "Raman", "gruneisen_parameter": 0.81, "slope_cm-1_per_GPa": 3.2, "kinetic_energy_and_motion": "O 81%, Ti 19%; stretches Ti–O"}, {"frequency_cm-1": 581, "symmetry": "Au", "allowed_in": "infrared", "gruneisen_parameter": 1.11, "slope_cm-1_per_GPa": 4.3, "kinetic_energy_and_motion": "O 70%, Ti 30%; stretches Ti–O"}, {"frequency_cm-1": 600, "symmetry": "Bg", "allowed_in": "Raman", "gruneisen_parameter": 1.19, "slope_cm-1_per_GPa": 4.8, "kinetic_energy_and_motion": "O 89%; stretches Ti–O"}, {"frequency_cm-1": 615, "symmetry": "Au", "allowed_in": "infrared", "gruneisen_parameter": 1.05, "slope_cm-1_per_GPa": 4.4, "kinetic_energy_and_motion": "O 93%; stretches Ti–O"}, {"frequency_cm-1": 617, "symmetry": "Bu", "allowed_in": "infrared", "gruneisen_parameter": 0.79, "slope_cm-1_per_GPa": 3.3, "kinetic_energy_and_motion": "O 92%; stretches Ti–O"}, {"frequency_cm-1": 622, "symmetry": "Ag", "allowed_in": "Raman", "gruneisen_parameter": 1.1, "slope_cm-1_per_GPa": 4.6, "kinetic_energy_and_motion": "O 81%, Ti 19%; stretches Ti–O"}, {"frequency_cm-1": 643, "symmetry": "Bg", "allowed_in": "Raman", "gruneisen_parameter": 1.0, "slope_cm-1_per_GPa": 4.4, "kinetic_energy_and_motion": "O 82%, Ti 18%; stretches Ti–O"}, {"frequency_cm-1": 665, "symmetry": "Bu", "allowed_in": "infrared", "gruneisen_parameter": 0.91, "slope_cm-1_per_GPa": 4.1, "kinetic_energy_and_motion": "O 86%; stretches Ti–O"}, {"frequency_cm-1": 684, "symmetry": "Ag", "allowed_in": "Raman", "gruneisen_parameter": 0.99, "slope_cm-1_per_GPa": 4.6, "kinetic_energy_and_motion": "O 87%; stretches Ti–O"}, {"frequency_cm-1": 701, "symmetry": "Bg", "allowed_in": "Raman", "gruneisen_parameter": 0.85, "slope_cm-1_per_GPa": 4.0, "kinetic_energy_and_motion": "O 96%; stretches Ti–O"}, {"frequency_cm-1": 714, "symmetry": "Au", "allowed_in": "infrared", "gruneisen_parameter": 0.5, "slope_cm-1_per_GPa": 2.4, "kinetic_energy_and_motion": "O 76%, Ti 23%; stretches Ti–O"}, {"frequency_cm-1": 730, "symmetry": "Bu", "allowed_in": "infrared", "gruneisen_parameter": 0.94, "slope_cm-1_per_GPa": 4.6, "kinetic_energy_and_motion": "O 92%; stretches Ti–O"}, {"frequency_cm-1": 735, "symmetry": "Ag", "allowed_in": "Raman", "gruneisen_parameter": 0.8, "slope_cm-1_per_GPa": 4.0, "kinetic_energy_and_motion": "O 94%; stretches Ti–O"}, {"frequency_cm-1": 740, "symmetry": "Au", "allowed_in": "infrared", "gruneisen_parameter": 0.8, "slope_cm-1_per_GPa": 4.0, "kinetic_energy_and_motion": "O 92%; stretches Ti–O"}, {"frequency_cm-1": 751, "symmetry": "Bg", "allowed_in": "Raman", "gruneisen_parameter": 0.96, "slope_cm-1_per_GPa": 4.8, "kinetic_energy_and_motion": "O 84%, Ti 16%; stretches Ti–O"}, {"frequency_cm-1": 780, "symmetry": "Bu", "allowed_in": "infrared", "gruneisen_parameter": 0.75, "slope_cm-1_per_GPa": 3.9, "kinetic_energy_and_motion": "O 87%; stretches Ti–O"}, {"frequency_cm-1": 785, "symmetry": "Bg", "allowed_in": "Raman", "gruneisen_parameter": 0.74, "slope_cm-1_per_GPa": 3.9, "kinetic_energy_and_motion": "O 83%, Ti 16%; stretches Ti–O"}, {"frequency_cm-1": 821, "symmetry": "Ag", "allowed_in": "Raman", "gruneisen_parameter": 0.61, "slope_cm-1_per_GPa": 3.4, "kinetic_energy_and_motion": "O 78%, Ti 22%; stretches Ti–O"}, {"frequency_cm-1": 826, "symmetry": "Au", "allowed_in": "infrared", "gruneisen_parameter": 0.6, "slope_cm-1_per_GPa": 3.4, "kinetic_energy_and_motion": "O 78%, Ti 22%; stretches Ti–O"}], "bulk_modulus_GPa": 148, "percent_change_of_axes_for_1_percent_of_volume": {"a": 0.6, "b": 0.15, "c": 0.31}}, "ground_state": {"method": "r²SCAN", "program": "dft", "energy_above_hull_meV_per_atom": 0, "magnetic_order": "antiferromagnetic", "kind_of_order_is_decided_in_this_method": false}, "notes_on_the_results": {"notes": ["A separate calculation of its harmonic spectrum, by frozen waves, found no imaginary mode at its own wavevectors.", "The remaining notes are on the crystal's structure and ground state.", "The magnetic order is undecided, since the lowest states are too close to rank with confidence."]}, "run_times": {"this_property": ["r²SCAN relaxation in a fixed cell, 9 runs (34 atoms, 120 k-points, spin-polarised): from 2.9 min (4 steps) to 5.5 min (6 steps) on 16 vCPUs (AMD EPYC), summing to 38 min.", "r²SCAN finite-difference Γ-point phonons with their ground state, 3 runs (34 atoms, 30 k-points, spin-polarised): 36 to 40 min each on 16 vCPUs (AMD EPYC), summing to 1.9 h.", "Together these used 41 vCPU-hours."]}}